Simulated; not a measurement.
{"formula": "Ti6PdSb", "space_group": "Pm-3", "property": "surface energy and work function", "of": {"face": "(1 0 0)", "terminations": ["Ti2Sb, with Ti at 1.33 Å beneath it as cut", "Ti, with Ti2Pd at 1.23 Å beneath it as cut"]}, "method": {"name": "r²SCAN on a slab", "program": "dft", "known_error": "In our r²SCAN tests on four faces of Fe and Ni, work functions were 0.25 to 1.0 eV too low, and Fe's mean surface energy matched measurement; other magnets' are untested."}, "notes": ["The slab was started in the crystal's magnetic order, and no other was tried at the face.", "The surface stress is rough: in our test on one face of a metal, it went from 0.8 to 1.9 N/m with the mesh and the thickness.", "The cut breaks 34.3 Ti–Ti (2.65 to 3.14 Å), 15.2 Ti–Sb (2.88 Å) and 7.6 Ti–Pd (2.84 Å) bonds per nm², for the two new faces together.", "The slab's two sides differ, so its energy and stress are their means, and any pair of numbers is in the order of the terminations.", "The slab is bare and stoichiometric. A learned potential (PET-OMat) chose its cut and starting positions, from which r²SCAN relaxed it, with its middle held. A reconstruction may have been missed, and no other thickness was tried.", "The values leave out spin–orbit coupling."], "caution": "Some of these results are doubtful; see the notes after them.", "values": {"mean_surface_energy_J_per_m2": 1.77, "work_function_eV": [3.81, 3.56], "mean_tensile_surface_stress_averaged_over_directions_N_per_m": 1.4, "outer_atoms_move_out_from_slab_middle_A": [{"Ti": -0.23, "Sb": 0.16}, {"Ti": -0.09}]}, "structure": {"cell": {"a": 5.123}, "sites": [["Ti", "6f", 0.2411, 0, 0.5], ["Pd", "1a", 0, 0, 0], ["Sb", "1b", 0.5, 0.5, 0.5]], "relaxed_in": "r²SCAN", "starting_structure": "a calculated one from the Open Quantum Materials Database", "slab": {"atoms": 32, "thickness_A": 10.2, "surface_cell": {"a": 7.25, "b": 7.25, "gamma": 90.2}}}, "ground_state": {"method": "r²SCAN", "program": "dft", "energy_above_hull_meV_per_atom": 4, "magnetic_order": "antiferromagnetic", "kind_of_order_is_decided_in_this_method": false}, "notes_on_the_results": {"notes": ["The final run, on a finer mesh than the relaxation's, leaves forces of up to 0.14 eV/Å, so the moves are rough.", "The remaining notes are on the crystal's structure and ground state.", "The magnetic order is undecided, since the lowest states are too close to rank with confidence. Only some starts reach its moments, and DFT often gives such a metal moments that the real one lacks, so this one's may not be real."]}, "run_times": {"this_property": ["The learned potential PET-OMat, first guess at the structure, which DFT may not use (16 atoms): 7 s on 4 vCPUs (Intel Xeon).", "The learned potential PET-OMat, screening and relaxations of candidate slabs, 4 runs (at most 96 atoms): from 44 s (1 face) to 1.8 min (9 faces) on 16 vCPUs, summing to 5.4 min.", "r²SCAN relaxation in a fixed cell, 7 runs (spin-polarised, cell with vacuum): from 2.9 min (32 atoms, 25 k-points, 5 steps) to 39 min (64 atoms, 20 k-points, 6 steps) on 16 vCPUs (Intel Xeon), summing to 1.9 h.", "r²SCAN single point, 9 runs (spin-polarised): from 2.5 min (32 atoms, 64 k-points, cell with vacuum) to 25 min (64 atoms, 40 k-points, cell with vacuum) on 16 vCPUs (Intel Xeon), summing to 1.7 h.", "r²SCAN single point, 4 runs (spin-polarised): from 5 s (16 atoms, 832 k-points) to 9 s (16 atoms, 880 k-points) on one H100 GPU, summing to 28 s.", "Together these used 59 vCPU-hours and 28 s of an H100.", "These runs were for 7 cuts of its faces together."]}}